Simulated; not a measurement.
{"subject": "Segregation of Pd to the coincidence interface of Ir(111) with O-terminated α-quartz SiO2(0001)", "series": ["Guests at the coincidence interface of Ir(111) with O-terminated α-quartz SiO2(0001), in which the guest changes", "Pd at the interfaces of Ir (fcc), in which the other material or the faces that meet changes"], "method": "Plane-wave PAW r²SCAN, at a cutoff of 570 eV, with no spin–orbit coupling, zero-point energy or entropy. The periodic cell has 146 sites and one guest for every 0.83 nm² of the interface, 9.8 Å from its images. Its size is fixed, and its second interface, whose atoms are held, is 12.7 Å away across the Ir. The learned potential PET-MAD proposed forms at the interface from 41 starts. r²SCAN relaxed 7 of those forms, mostly the likeliest to be lowest. The perfect crystal, in a cell of 108 sites, was searched likewise. The starts had the guest both on sites and in holes, and an atom that it replaces goes to the perfect crystal. A guest beside a vacancy wasn't tried, and a large one may lie lower there. Nor was it tried on the sites of the SiO2 or inside that, where it may lie lower. Relaxations ran to 0.015 eV/Å, looser than the program's default, on 6 k-points with a Gaussian smearing of 0.25 eV. Each energy is a single point on 31 k-points, at a smearing of 0.15 eV, with a search for lower electronic states, extrapolated to no smearing. In those the program solves a few k-points and interpolates to the rest, which isn't its default, and the search's trials take a coarser mesh. The other cells' meshes are about as dense. The other methods are such single points on r²SCAN's lowest structures, scaled to their own volume of Ir: PBEsol (510 eV, lengths × 0.9959) and RPBE (510 eV, lengths × 1.011). Neighbours are an element's atoms up to 1.25 times as far as its nearest. A segregation energy is a form's energy less that of the guest's lowest form in the perfect crystal, so a negative one means that the interface binds it. Whether the guest would dissolve or precipitate isn't tested.", "known_errors": "In our tests on 6 cases at interfaces, twice the area moved the lowest segregation energy by 0.04 eV on average (8% of the mean size, and at most 0.11 eV), and the change in the work of separation by 0.07 eV on average (8% of the mean size, and at most 0.18 eV). Harder searches on other potentials found a form over 0.05 eV lower, in the bulk or at the interface, in none of 20 random cases, and on the faces in 4 of 20. None of those tests had a compound wire or SiO2. ", "lab_check": "Too few measurements could be compared to pass or fail our segregation energies at interfaces. Against the only one, a loosely measured enthalpy at Al's interface with Al₂O₃, r²SCAN bound the guest too weakly, by 57% of the measured size.", "clean_interface": {"method": "r²SCAN", "surface_cells_of_wire_and_partner": [13, 4], "angle_between_their_shortest_lattice_vectors_deg": 13.9, "wire_strain_percent": 0, "partner_principal_strains_percent": [-0.4, -0.4], "wire_thickness_A": 12.7, "partner_thickness_A": 11.1, "wire_atoms_in_a_full_layer": 13, "wire_atoms_added_at_the_interface": 0, "wires_outer_layers": [{"atoms": 13, "spacing_from_the_partners_first_layer_A": 1.86}], "pairs_across_the_interface": {"Ir-O": {"shortest_A": 1.94, "within_2.48_A": {"pairs_per_nm2": 14.4, "mean_A": 2.1}}, "Ir-Si": {"shortest_A": 3.01, "within_3.02_A": {"pairs_per_nm2": 1.2, "mean_A": 3.01}}}, "work_of_parting_one_layer_within_the_wire_J_m2": 5.17, "bonds_that_the_partners_bare_face_formed_A": {"O-O": [1.6, 1.61, 1.61, 1.61]}, "partner": "Every layer of it has distorted, by 0.25 to 0.74 Å.", "found_by": "learned potentials' searches over translations and the number of the wire's atoms, with the lowest forms relaxed in r²SCAN. The orientation and termination were chosen, and the interface was kept sharp."}, "in_the_perfect_crystal": [{"form": "in place of Ir", "r²SCAN": {"site_without_the_guest": {"neighbours": "12 Ir at a mean 2.72 Å", "Voronoi_volume_A3": 14.2}, "guest_to_neighbours_A": {"Ir": [2.74, 2.74, 2.74, 2.74, 2.74, 2.74, 2.74, 2.74, 2.74, 2.74, 2.74, 2.74]}, "guest_Voronoi_volume_A3": 14.5, "largest_move_of_the_host_A": 0.02, "guest_Bader_charge_e": 0.05}}], "at_the_interface": [{"form": "in place of Ir, 1.0 Å from the plane (the roomiest site)", "such_places_per_nm2": 1.2, "r²SCAN": {"site_without_the_guest": {"neighbours": "9 Ir at a mean 2.69 Å, 5 O at a mean 3.34 Å and 2 Si at a mean 3.95 Å", "Voronoi_volume_A3": 16.3}, "guest_to_neighbours_A": {"Ir": [2.72, 2.72, 2.73, 2.74, 2.76, 2.76, 2.79, 2.79, 2.82], "O": [2.94, 3.22, 3.25, 3.31, 3.33], "Si": [3.38]}, "guest_Voronoi_volume_A3": 16.8, "largest_move_of_the_host_A": 0.06, "guest_Bader_charge_e": 0.11, "segregation_energy_eV": -0.92}}, {"form": "in place of Ir, 1.0 Å from the plane", "such_places_per_nm2": 1.2, "r²SCAN": {"site_without_the_guest": {"neighbours": "9 Ir at a mean 2.69 Å, 5 O at a mean 3.34 Å and 1 Si at a mean 3.52 Å", "Voronoi_volume_A3": 16.2}, "guest_to_neighbours_A": {"Ir": [2.71, 2.71, 2.73, 2.74, 2.74, 2.76, 2.78, 2.8, 2.82], "O": [2.98, 3.18, 3.28, 3.3, 3.34], "Si": [3.37]}, "guest_Voronoi_volume_A3": 16.7, "largest_move_of_the_host_A": 0.05, "guest_Bader_charge_e": 0.1, "segregation_energy_eV": -0.87}}, {"form": "in place of Ir, 1.0 Å from the plane", "such_places_per_nm2": 1.2, "r²SCAN": {"site_without_the_guest": {"neighbours": "2 O at a mean 2.61 Å and 9 Ir at a mean 2.70 Å", "Voronoi_volume_A3": 14.7}, "guest_to_neighbours_A": {"O": [2.61, 2.77, 3.25], "Ir": [2.71, 2.72, 2.72, 2.73, 2.75, 2.76, 2.76, 2.77, 2.84]}, "guest_Voronoi_volume_A3": 15.9, "largest_move_of_the_host_A": 0.36, "guest_Bader_charge_e": 0.18, "segregation_energy_eV": -0.85}}, {"form": "in place of Ir, 1.0 Å from the plane", "such_places_per_nm2": 1.2, "r²SCAN": {"site_without_the_guest": {"neighbours": "2 O at a mean 2.54 Å and 9 Ir at a mean 2.70 Å", "Voronoi_volume_A3": 14.3}, "guest_to_neighbours_A": {"O": [2.53, 2.65], "Ir": [2.69, 2.71, 2.71, 2.75, 2.75, 2.76, 2.78, 2.79, 2.81]}, "guest_Voronoi_volume_A3": 15.3, "largest_move_of_the_host_A": 0.34, "guest_Bader_charge_e": 0.22, "segregation_energy_eV": -0.82}}, {"form": "in place of Ir, 0.9 Å from the plane", "such_places_per_nm2": 1.2, "r²SCAN": {"site_without_the_guest": {"neighbours": "1 O at a mean 2.15 Å and 9 Ir at a mean 2.71 Å", "Voronoi_volume_A3": 14.3}, "guest_to_neighbours_A": {"O": [2.33], "Ir": [2.7, 2.7, 2.72, 2.72, 2.74, 2.75, 2.76, 2.83, 2.85], "Si": [3.16]}, "guest_Voronoi_volume_A3": 15.1, "largest_move_of_the_host_A": 0.26, "guest_Bader_charge_e": 0.2, "segregation_energy_eV": -0.6}}, {"form": "in place of Ir, 0.9 Å from the plane (the tightest site)", "such_places_per_nm2": 1.2, "r²SCAN": {"site_without_the_guest": {"neighbours": "1 O at a mean 1.94 Å and 9 Ir at a mean 2.71 Å", "Voronoi_volume_A3": 13.2}, "guest_to_neighbours_A": {"O": [1.96]}, "guest_Voronoi_volume_A3": 14.0, "largest_move_of_the_host_A": 0.13, "guest_Bader_charge_e": 0.32, "segregation_energy_eV": 0.19}}], "lowest_form": {"segregation_energy_eV": {"r²SCAN": -0.92, "PBEsol": -0.88, "RPBE": -0.88}, "agreement": "The methods agree on the sign. In r²SCAN, PBEsol and RPBE the interface binds the guest. They span 0.04 eV, or 4% of the largest."}, "cohesion": {"method": "The cell is parted between its two materials by 13 Å of vacuum, with a dipole correction, and relaxed. The change in the work of separation is the guest's energy on the faces less that in its lowest form at the interface (Rice and Wang's measure), so a positive one strengthens it and a negative one embrittles it. This is ideal brittle parting, with no plasticity, and it matters only as far as the guest gathers there. r²SCAN relaxed 3 of the potential's forms on the faces. The two materials stay joined at the cell's second interface.", "lab_check": "This sort missed its lab check, of the sign of a guest's effect on adhesion. With the guest in the lowest form that counted on either face, r²SCAN (in some cases r²SCAN+rVV10) had the right sign in 12 of 13 cases where it lowers a measured adhesion, and in 6 of 11 where it raises one (3 of 11 before we found values on oxides' faces unsound, and stopped counting them). With the guest kept on the wire's face those were 9 of 13 and 9 of 11. Most of the measurements are loose, and a bare face can be far more reactive than a real one.", "doubts": ["The bare oxygen-rich face is far more reactive than a real one, and the lowest way of pairing its oxygens wasn't searched for.", "Some of these results are doubtful; see the notes after them."], "with_the_guest_on_the_face_of_the_wire": {"form": "in place of Ir, 0.2 Å beyond the outermost plane of the face of Ir", "r²SCAN": {"site_without_the_guest": {"neighbours": "9 Ir at a mean 2.71 Å"}, "guest_to_neighbours_A": {"Ir": [2.75, 2.75, 2.75, 2.76, 2.76, 2.76, 2.8, 2.81, 2.81]}, "largest_move_of_the_host_A": 0.04, "guest_Bader_charge_e": 0.01, "change_in_work_function_eV": -0.04, "segregation_energy_eV": -0.54}, "change_in_work_of_separation_eV_per_guest": {"r²SCAN": 0.38, "PBEsol": 0.36, "RPBE": 0.33}, "at_this_coverage": {"r²SCAN": {"J_m2": 0.07, "percent_of_the_clean_work": 2.1}}, "agreement": "The methods agree on the sign. In r²SCAN, PBEsol and RPBE it raises the work of this parting, which may not be the easiest. They span 0.05 eV, or 13% of the largest."}, "with_the_guest_on_the_face_of_the_other_material": "No value is given. That parting may be the easier one.", "notes_on_the_results": {"doubts": ["So its faces are metastable, and the value of a guest that disturbs them is unsure by up to about 3.6 eV."]}}, "structure": {"about": "The lowest form at the interface, relaxed in r²SCAN, in Å, from the guest outwards. The interface is normal to z.", "cell": [[9.515, 2.354, 0.0], [-6.797, 7.063, 0.0], [0.9, 0.048, 23.887]], "atoms": "Pd 0.00 0.00 0.00; Ir 1.34 -2.37 -0.10; Ir -1.34 2.36 -0.16; Ir 2.73 -0.04 -0.21; Ir -1.41 -2.34 -0.08; Ir -0.05 -1.58 -2.27; Ir 1.32 0.78 -2.30; Ir -2.79 0.02 -0.12; Ir 1.33 2.45 0.12; Ir -1.41 0.78 -2.31; O -0.14 2.43 1.65; O -0.50 -0.04 3.18; O -1.41 -2.25 1.88; O -2.76 0.03 1.83; O 1.40 -2.37 1.88; Si -1.79 -0.91 2.72; Ir 2.66 -1.59 -2.29; Ir -2.75 -1.55 -2.25; Ir -0.01 3.13 -2.30; O 2.82 2.28 1.67; O 3.75 -0.18 1.56; O 2.03 0.37 3.50; Si 3.22 0.96 2.60; Si 0.65 0.10 4.30; Si -0.60 3.71 2.62; Ir 2.65 3.15 -2.30; Ir 4.09 -2.36 -0.17; Ir 1.33 -3.92 -2.29; Ir -4.09 2.36 -0.12; Ir -2.76 3.11 -2.26; Ir 4.03 0.81 -2.35; Ir -1.41 -3.90 -2.29; Ir 1.31 -0.76 -4.50; Ir -4.14 0.79 -2.26; Ir -1.40 -0.77 -4.51; Ir -0.05 1.58 -4.53; Si 1.72 -3.73 2.70; O -2.53 -1.36 4.08; O -1.71 3.11 3.60; O -4.12 2.36 1.83; Ir 5.34 0.06 -0.16; O 0.67 -1.23 5.20; Ir 2.67 1.58 -4.50; O 0.43 1.37 5.28; Ir -0.03 -3.11 -4.52; Ir -2.75 1.58 -4.51; Ir -5.54 0.05 -0.15; O 0.57 4.43 3.46; O 4.45 1.39 3.53; O 2.54 -3.37 4.05; Ir 5.39 -1.55 -2.37; Ir 2.67 -3.13 -4.52; Ir 4.03 -0.77 -4.53; Ir 1.32 3.92 -4.50; Ir -2.75 -3.13 -4.51; Ir -4.11 -0.77 -4.51; Ir -1.40 3.94 -4.52; O 5.57 -2.24 1.58; O -3.10 1.63 5.25; Si -4.03 -1.52 4.62; Si -2.89 3.12 4.69; O -0.73 -3.48 5.27; O 2.19 3.34 5.14; Si 0.05 -2.37 6.17; Ir -0.04 0.01 -6.74; Si 1.32 2.41 6.15; Ir 6.73 -2.26 -0.17; O 5.19 -0.71 4.98; Ir -1.40 -2.34 -6.72; Ir 1.32 -2.34 -6.75; Ir 2.68 0.01 -6.76; Ir -5.48 1.59 -4.52; Ir -6.87 2.40 -0.17; Ir -1.41 2.36 -6.75; Ir 1.31 2.37 -6.77; Ir -2.76 0.01 -6.76; O -4.23 -0.65 5.96; O -1.03 -1.75 7.20; Si -3.67 0.76 6.49; O -6.41 2.53 3.13; O 2.36 1.67 7.12; O 1.30 -3.00 6.98; O 3.44 -0.69 6.95; O 0.31 3.28 7.06; O 4.30 -2.97 5.92; O -2.46 0.46 7.51; Si 4.70 -1.48 6.32; Ir 4.04 -2.35 -6.73; Ir -4.11 2.36 -6.73; Si -1.65 -0.71 8.27; Si 3.09 0.52 7.95; Ir 5.39 0.01 -6.76; Ir -5.48 0.01 -6.72; O -4.88 1.54 7.22; Si -7.55 2.32 4.25; Ir -0.04 -1.55 -8.90; O -0.46 0.02 9.05; Ir 1.32 0.82 -9.01; Ir -1.41 0.82 -9.01; O 2.13 -0.06 9.10; Ir -0.06 3.15 -8.96; Ir 2.69 -1.54 -9.01; Ir -2.76 -1.54 -8.99; O 5.86 -1.53 7.44; O -3.35 3.16 8.48; O 4.40 1.10 8.69; O -2.62 -1.44 9.35; Ir 6.75 -2.33 -6.74; Si -4.88 2.96 8.00; Ir 4.04 0.80 -8.94; Ir -1.41 -3.93 -8.92; Ir -4.10 0.81 -8.95; Ir -6.84 2.37 -6.74; Ir 1.32 -3.89 -9.01; Ir -2.77 3.16 -8.98; Si 0.82 0.23 9.98; O -0.98 3.68 9.37; O 1.02 -4.11 9.32; Ir 5.40 -1.53 -9.00; Si -2.44 3.15 9.84; Si -0.42 -4.32 9.99; Si 6.68 -2.71 8.19; O 0.82 1.63 10.76; O -2.23 1.75 10.66; Ir 1.27 -0.79 -11.12; O 0.85 -0.93 11.15; Ir -1.39 -0.77 -11.11; Ir -6.83 0.80 -8.93; Ir -0.06 1.61 -11.16; Si 5.39 0.80 9.93; O -0.66 -3.07 11.03; Ir -0.09 -3.19 -11.10; Ir 2.73 1.56 -11.12; Ir -2.80 1.61 -11.24; O 2.35 3.74 10.86; O 3.54 -2.90 10.81; Ir 1.33 3.87 -11.08; Ir -1.39 3.95 -11.10; O 5.11 -0.60 10.69; Ir 2.66 -3.09 -11.15; Ir -4.11 -0.76 -11.12; Ir -2.73 -3.16 -11.15; O -4.41 -0.37 11.09; Ir 4.08 -0.77 -11.20; O 7.99 -2.03 8.83; Ir -5.48 1.60 -11.08"}, "run_times": ["relaxations with the learned potential PET-MAD, which propose the guest's sites, 3 runs (108 to 146 atoms): 82 to 860 s each on 16 vCPUs (AMD EPYC, Intel Xeon).", "r²SCAN relaxation, 3 runs (108 to 109 atoms): 135 to 402 s each on 8 vCPUs (AMD EPYC, Intel Xeon).", "r²SCAN single point, with a search for lower electronic states, in the DFT code, 8 runs (108 to 146 atoms): 302 to 1,525 s each on 16 vCPUs (AMD EPYC, AMD EPYC 9755, Intel Xeon 6975P-C).", "PBEsol stresses of the perfect crystal, for its lattice, in the DFT code (1 atoms): 5 s on 16 vCPUs (AMD EPYC).", "PBEsol single point, with a search for lower electronic states, in the DFT code (108 atoms): 118 s on 16 vCPUs (AMD EPYC).", "PBEsol single point, with a search for lower electronic states, in the DFT code, 3 runs (108 to 146 atoms): 22 to 30 s each on one H200.", "RPBE stresses of the perfect crystal, for its lattice, in the DFT code (1 atoms): 5 s on 16 vCPUs (AMD EPYC).", "RPBE single point, with a search for lower electronic states, in the DFT code (108 atoms): 114 s on 16 vCPUs (AMD EPYC).", "RPBE single point, with a search for lower electronic states, in the DFT code, 5 runs (108 to 146 atoms): 26 to 38 s each on one H100.", "r²SCAN relaxation, 8 runs (146 to 147 atoms): 18 to 47 s each on one H100.", "r²SCAN relaxation, 6 runs (146 atoms): 280 to 657 s each on 16 vCPUs (AMD EPYC, AMD EPYC 9755, Intel Xeon, Intel Xeon 6975P-C).", "r²SCAN single point, with a search for lower electronic states, in the DFT code, 2 runs (146 atoms): 61 to 72 s each on one H200.", "PBEsol single point, with a search for lower electronic states, in the DFT code, 2 runs (146 atoms): 28 to 35 s each on one H100.", "r²SCAN relaxation (146 atoms): 22 s on one H200.", "r²SCAN single point, with a search for lower electronic states, in the DFT code (146 atoms): 88 s on one H100."]}